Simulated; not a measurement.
{"formula": "Sc6ZrIn", "space_group": "P4/mmm", "property": "electric field gradients and quadrupole couplings", "method": {"name": "r²SCAN", "program": "dft", "known_error": "In our tests on 74 crystals, none a known magnet or with a U, 83 quadrupole couplings lay typically 10% from the measured ones, but small ones can be far off, and in four salts with nearly degenerate d orbitals Fe's Mössbauer splittings were mostly 1.6 to 3 times too large."}, "notes": ["The gradients are for atoms at rest. Vzz is the tensor's principal value of largest size. A coupling is the size of eQVzz/h, for the isotope's tabulated quadrupole moment Q (Stone, IAEA, INDC(NDS)-0833, 2021). A site's number counts its element's sites in the structure's order.", "Spin–orbit coupling is left out, which can move the gradients at and beside In. In our tests it moved some heavy elements' by next to nothing, and Bi's in Bi₂Se₃ by over half.", "The gradients are those of the magnetic state, whose order, uneven filling of the orbitals or slight distortion can give a site a gradient or an asymmetry that the structure's symmetry forbids. Where it makes a site's atoms differ, the largest is given. An NQR line leaves out the hyperfine field of that order, which would split it."], "caution": "Some of these results are doubtful; see the notes after them.", "values": {"sites": {"Sc1": {"Vzz_1e21_V_per_m2": 1.88, "asymmetry": 0.0, "isotope": "45Sc", "quadrupole_coupling_size_MHz": 10.0, "highest_NQR_line_MHz": 2.15}, "Sc2": {"Vzz_1e21_V_per_m2": -1.04, "asymmetry": 0.0, "isotope": "45Sc", "quadrupole_coupling_size_MHz": 5.53, "highest_NQR_line_MHz": 1.19}, "Sc3": {"Vzz_1e21_V_per_m2": -0.25, "asymmetry": 0.69, "isotope": "45Sc", "quadrupole_coupling_size_MHz": 1.35, "highest_NQR_line_MHz": 0.276}, "Zr": {"Vzz_1e21_V_per_m2": 2.94, "asymmetry": 0.0, "isotope": "91Zr", "quadrupole_coupling_size_MHz": 12.5, "highest_NQR_line_MHz": 3.75}, "In": {"Vzz_1e21_V_per_m2": 7.67, "asymmetry": 0.0, "Vzz_axis": "along c", "isotope": "115In", "quadrupole_coupling_size_MHz": 143, "highest_NQR_line_MHz": 23.9}}}, "structure": {"cell": {"a": 4.592, "c": 9.037}, "sites": [["Sc", "1a", 0, 0, 0], ["Sc", "1b", 0, 0, 0.5], ["Sc", "4i", 0, 0.5, 0.2498], ["Zr", "1c", 0.5, 0.5, 0], ["In", "1d", 0.5, 0.5, 0.5]], "relaxed_in": "r²SCAN", "starting_structure": "a calculated one from the Alexandria database"}, "ground_state": {"method": "r²SCAN", "program": "dft", "energy_above_hull_meV_per_atom": 52, "magnetic_order": "antiferromagnetic", "kind_of_order_is_decided_in_this_method": false}, "notes_on_the_results": {"notes": ["By Löwdin's projections, In's p orbital along the axis of Vzz holds 0.96 electrons, and the two across it 1.06 each on average. These counts move charge from anions to cations, so they compare only between sites with like neighbours, and to about 0.03 electron. In our tests an imbalance of under 0.2 electron followed the gradient poorly.", "At Sc1, Sc2, Sc3 and Zr, a coarser mesh of k-points may change the gradient by up to a quarter, or by 0.04 × 10²¹ V/m² where it is small.", "The remaining notes are on the crystal's structure and ground state.", "The magnetic order is undecided, since the lowest states are too close to rank with confidence. DFT often gives a metal weak moments that the real one lacks, so this one's may not be real."]}, "run_times": {"this_property": ["r²SCAN single point with electric field gradients, 2 runs (16 atoms, spin-polarised): 88 s (256 k-points) and 2.6 min (484 k-points) on 16 vCPUs (AMD EPYC).", "r²SCAN single point (16 atoms, 256 k-points, spin-polarised): 98 s on 16 vCPUs (AMD EPYC).", "Together these used 91 vCPU-minutes."]}}